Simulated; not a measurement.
{"material": "amorphous SiO₂/largely crystalline HfO₂ with an oxide layer of 75% Sc and 25% Ba", "family": "dipole layers between amorphous silica and largely crystalline hafnia", "design": {"dopant": "Ba", "codopant": "Sc", "share": 75}, "added_cations_1e14_per_cm2": {"Ba": 1.81, "Sc": 5.44}, "method": "Learned potentials made this structure. NEP89 quenched the two films, and PET-MAD relaxed them, and then, with every mass set to 25 u, melted the middle of the stack at 5000 K, held it at 3200 K for 4.5 ps, cooled it to 1400 K in 9 ps and then to 100 K, and relaxed it. r²SCAN at 500 eV (PAW, Γ point, dipole correction) then relaxed it for up to 12 steps, towards 0.12 eV/Å. Atoms tagged 0 stayed where the potentials put them, and those tagged 2 moved as one body. The undoped stacks' and crystalline oxides' values were calculated beforehand in the DFT code, with the same PAW files. A threshold shift is the vacuum step of a blank, which is the same stack with a layer of HfO₂, less this stack's.", "check_against_measurements": "This method missed its check: for six elements, differences between mean shifts were 0.32 V off, where 0.25 was allowed and predicting no change gives 0.44. That supports a large change's direction, and not its size. The other quantities are unchecked. No measured shift was compared for Ba. Measured with Sc alone, in other stacks: −0.05 V for a whole film of its oxide, with fixed charge taken out (Adachi et al., ECS Transactions 11(4), 157, 2007).", "limits": "There is no silicon channel, gate metal or fixed charge, and the layer was put at the interface by hand. The potentials have no explicit long-range electrostatics. PET-MAD's energies favour large dipoles more than r²SCAN's do, so it probably exaggerates differences between layers. The slab's free faces can set its gap. The melt's height is fixed by an assumed volume for each oxide, which the added thickness mostly repeats.", "note": "This is one small glass. Its step scatters from glass to glass by 0.6 to 1.2 V, depending on the layer, so only the mean of many is a prediction. A state's shares are as the DFT code divides it among the atoms, and another division would give other shares.", "zero_of_the_shifts": "The blank only adds HfO₂ to HfO₂, which should shift nothing, yet its vacuum step lies 0.26 ± 0.05 V from that of the stack with no layer, for an unknown cause. So the zero of these shifts is unsure by about that much, and those from the blank were mostly more negative than the measured ones.", "threshold_shift_of_all_cells_V": {"mean": -0.555, "standard_error": 0.081, "cells": 128, "mean_from_the_stack_with_no_layer": -0.291}, "r2SCAN": {"vacuum_step_hafnia_less_silica_eV": 0.429, "slab_gap_eV": 3.131, "highest_filled_state_shares": {"O": 0.95, "Si": 0.0, "Hf": 0.04, "Sc": 0.0, "Ba": 0.0}, "lowest_empty_state_shares": {"O": 0.61, "Si": 0.36, "Hf": 0.0, "Sc": 0.0, "Ba": 0.03}, "threshold_shift_V": -2.283, "largest_force_left_eV_per_angstrom": 0.613, "dopants": {"Ba": {"effective_coordination_number": 4.4, "oxygen_bond_angstrom": 2.676, "share_of_its_oxygens_on_Si": 1.0, "share_of_its_oxygens_on_Hf": 0.0}, "Sc": {"effective_coordination_number": 4.68, "oxygen_bond_angstrom": 2.046, "share_of_its_oxygens_on_Si": 0.54, "share_of_its_oxygens_on_Hf": 0.62}}, "Si_O_Si_bridges": 38, "oxygens_on_one_Si": 19, "O_O_bonds": 0}, "structure_from_the_learned_potentials": {"cell_angstrom": [10.5, 10.5, 29.0], "elements": "O O O O O O O O O O Si O O Si O Si O Si Si Si O O Si O Si Si O O O O O O O O O Si Si Si Si O O O O Si Si Si Si O O O O O O Si O Si Si Si O Si Si O O O Si O O O O O O O Hf O O Hf O O O Hf Hf O Hf O Hf Hf Hf Hf O Hf O O Hf O O O Hf Hf Hf O O O O O O O O O O O O Hf Hf O Hf Hf O O O Hf O O Hf O O O O O Hf O O O O O O Hf O O Hf O O O O Hf Sc O O O Sc Ba O O Sc Sc Sc Sc O O Ba O O O O", "tags": "0000001010011001100101110011100000010111111100110101001010111010101111111112112222111122112121221122222111122212112212111111212121221221221122221111111111111111111", "positions_angstrom": [[5.554, 1.892, 6.294], [6.562, 4.452, 5.786], [10.26, 9.547, 7.732], [0.335, 1.472, 8.851], [4.855, 10.169, 7.659], [3.696, 0.195, 5.318], [7.37, 6.467, 12.212], [0.95, 10.071, 5.405], [9.002, 7.509, 13.769], [6.982, 8.707, 7.76], [5.445, 3.518, 6.589], [4.674, 4.578, 16.492], [6.806, 1.48, 10.988], [2.313, 3.588, 6.222], [0.058, 5.784, 7.997], [4.319, 9.788, 13.409], [0.655, 3.768, 15.29], [0.138, 5.9, 6.383], [1.889, 1.726, 8.454], [3.827, 5.969, 16.391], [4.656, 7.613, 8.564], [2.269, 5.588, 9.654], [9.405, 7.216, 15.403], [7.858, 3.635, 9.72], [2.177, 0.62, 5.778], [10.296, 10.442, 9.06], [6.531, 3.886, 11.935], [2.928, 2.958, 14.083], [7.416, 9.678, 12.3], [8.821, 9.131, 5.701], [3.919, 3.954, 6.131], [5.776, 3.847, 8.179], [0.394, 7.495, 6.033], [2.238, 0.575, 7.387], [6.264, 9.827, 5.518], [6.376, 10.42, 11.335], [7.304, 8.705, 6.146], [1.331, 2.932, 14.073], [0.936, 5.043, 9.133], [6.296, 2.467, 14.347], [9.055, 10.33, 10.149], [6.157, 5.62, 10.099], [3.58, 0.238, 14.434], [10.216, 3.962, 11.698], [7.601, 5.665, 6.229], [6.919, 4.729, 8.983], [9.96, 9.388, 11.221], [2.78, 1.686, 9.749], [7.612, 5.646, 7.851], [4.858, 5.832, 12.516], [9.173, 5.46, 5.782], [8.622, 3.128, 16.171], [2.057, 3.175, 7.77], [10.387, 9.056, 6.189], [9.771, 5.423, 12.231], [5.102, 0.3, 6.175], [6.19, 5.485, 11.715], [5.566, 8.991, 8.525], [9.026, 2.874, 11.86], [9.847, 4.204, 16.136], [7.568, 2.886, 11.145], [7.103, 7.134, 5.692], [3.415, 8.526, 12.906], [1.957, 2.213, 5.356], [8.937, 6.791, 12.308], [1.336, 4.87, 5.872], [5.913, 9.602, 10.019], [9.496, 7.81, 11.193], [0.998, 3.521, 12.552], [0.08, 4.12, 10.105], [0.751, 9.55, 10.151], [4.934, 0.157, 12.15], [4.613, 3.016, 18.273], [10.087, 1.737, 18.171], [8.394, 6.98, 19.986], [1.291, 7.193, 22.149], [4.769, 9.636, 19.693], [8.449, 4.471, 19.724], [8.29, 5.827, 23.625], [10.041, 4.528, 23.254], [4.793, 1.944, 22.152], [4.793, 5.824, 23.621], [10.135, 5.742, 19.523], [8.262, 1.68, 20.053], [0.002, 10.239, 14.683], [8.201, 8.177, 18.271], [6.539, 9.776, 23.251], [6.544, 4.531, 23.252], [4.83, 1.808, 16.519], [6.55, 0.261, 19.453], [6.539, 8.304, 21.859], [1.144, 4.389, 19.904], [1.29, 1.942, 22.154], [1.339, 6.913, 19.981], [1.29, 8.633, 23.674], [8.289, 0.575, 23.629], [4.882, 8.063, 18.255], [9.988, 0.282, 19.532], [10.039, 9.778, 23.252], [3.042, 3.054, 21.868], [10.041, 3.054, 21.866], [8.288, 8.634, 23.671], [4.794, 3.384, 23.679], [9.751, 9.565, 17.81], [1.242, 9.613, 19.376], [4.67, 6.97, 19.965], [6.54, 3.802, 18.234], [4.787, 0.575, 23.624], [10.041, 8.304, 21.862], [3.041, 8.305, 21.862], [4.714, 4.465, 19.789], [8.29, 7.192, 22.147], [2.906, 5.496, 19.593], [8.228, 9.634, 19.772], [4.79, 7.192, 22.148], [3.042, 4.528, 23.254], [1.303, 1.549, 20.113], [1.292, 5.823, 23.622], [6.473, 9.304, 17.905], [6.552, 5.39, 19.582], [10.072, 7.069, 17.904], [10.176, 4.311, 17.734], [0.994, 8.626, 17.573], [1.307, 10.248, 16.235], [8.292, 3.385, 23.679], [8.527, 0.096, 14.978], [10.038, 5.775, 21.667], [4.862, 1.682, 19.854], [8.291, 1.941, 22.154], [3.005, 5.946, 14.996], [1.29, 3.382, 23.682], [3.033, 0.526, 21.668], [6.577, 6.772, 18.167], [3.041, 5.777, 21.668], [10.036, 0.526, 21.669], [2.998, 0.154, 19.591], [4.79, 8.632, 23.675], [6.538, 0.526, 21.668], [8.392, 2.918, 18.414], [7.168, 1.335, 17.787], [1.288, 0.574, 23.626], [6.542, 5.776, 21.664], [6.544, 3.055, 21.865], [3.039, 9.779, 23.252], [7.289, 1.632, 15.75], [2.857, 3.982, 18.147], [4.822, 7.256, 16.109], [2.85, 1.46, 18.07], [7.482, 9.035, 14.206], [3.03, 7.945, 10.306], [9.416, 5.62, 15.496], [5.53, 8.949, 14.164], [4.292, 7.106, 14.04], [4.66, 3.131, 15.078], [3.242, 0.34, 16.393], [1.255, 2.87, 18.592], [3.117, 6.547, 17.771], [8.119, 7.956, 16.03], [3.87, 2.757, 11.54], [0.241, 8.133, 15.507], [10.352, 9.768, 12.717], [3.207, 9.271, 17.687], [0.676, 1.478, 14.164]]}, "structure_after_r2SCAN": {"cell_angstrom": [10.5, 10.5, 29.0], "elements": "O O O O O O O O O O Si O O Si O Si O Si Si Si O O Si O Si Si O O O O O O O O O Si Si Si Si O O O O Si Si Si Si O O O O O O Si O Si Si Si O Si Si O O O Si O O O O O O O Hf O O Hf O O O Hf Hf O Hf O Hf Hf Hf Hf O Hf O O Hf O O O Hf Hf Hf O O O O O O O O O O O O Hf Hf O Hf Hf O O O Hf O O Hf O O O O O Hf O O O O O O Hf O O Hf O O O O Hf Sc O O O Sc Ba O O Sc Sc Sc Sc O O Ba O O O O", "tags": "0000001010011001100101110011100000010111111100110101001010111010101111111112112222111122112121221122222111122212112212111111212121221221221122221111111111111111111", "positions_angstrom": [[5.554, 1.892, 6.294], [6.562, 4.452, 5.786], [10.26, 9.547, 7.732], [0.335, 1.472, 8.851], [4.855, 10.169, 7.659], [3.696, 0.195, 5.318], [7.378, 6.506, 12.122], [0.95, 10.071, 5.405], [9.055, 7.486, 13.664], [6.982, 8.707, 7.76], [5.445, 3.518, 6.589], [4.803, 4.196, 16.065], [6.835, 1.496, 10.946], [2.313, 3.588, 6.222], [0.058, 5.784, 7.997], [4.391, 9.999, 13.423], [0.897, 3.722, 15.134], [0.138, 5.9, 6.383], [1.889, 1.726, 8.454], [4.195, 5.699, 16.159], [4.656, 7.613, 8.564], [2.22, 5.54, 9.771], [9.577, 7.156, 15.245], [7.82, 3.674, 9.788], [2.177, 0.62, 5.778], [10.296, 10.442, 9.06], [6.409, 3.975, 11.939], [3.088, 3.119, 13.684], [7.415, 9.666, 12.277], [8.821, 9.131, 5.701], [3.919, 3.954, 6.131], [5.776, 3.847, 8.179], [0.394, 7.495, 6.033], [2.238, 0.575, 7.387], [6.264, 9.827, 5.518], [6.387, 10.453, 11.32], [7.304, 8.705, 6.146], [1.514, 2.896, 13.886], [0.883, 5.056, 9.174], [6.532, 2.153, 14.103], [9.072, 10.33, 10.147], [6.102, 5.644, 10.032], [3.824, 0.654, 14.38], [10.155, 3.939, 11.652], [7.601, 5.665, 6.229], [6.919, 4.729, 8.983], [9.991, 9.375, 11.192], [2.796, 1.687, 9.727], [7.612, 5.646, 7.851], [4.793, 6.102, 12.312], [9.173, 5.46, 5.782], [8.886, 3.048, 16.006], [2.057, 3.175, 7.77], [10.387, 9.056, 6.189], [9.786, 5.438, 12.114], [5.102, 0.3, 6.175], [6.149, 5.592, 11.652], [5.566, 8.991, 8.525], [8.934, 2.92, 11.927], [10.087, 4.147, 15.982], [7.473, 2.929, 11.223], [7.103, 7.134, 5.692], [3.37, 8.779, 13.079], [1.957, 2.213, 5.356], [8.949, 6.8, 12.21], [1.336, 4.87, 5.872], [5.938, 9.601, 10.002], [9.508, 7.809, 11.088], [0.979, 3.476, 12.408], [0.01, 4.059, 10.041], [0.777, 9.546, 10.114], [4.948, 0.204, 12.072], [4.998, 2.862, 18.066], [10.406, 1.637, 18.0], [8.724, 6.849, 19.828], [1.628, 7.059, 21.993], [5.043, 9.473, 19.527], [8.765, 4.337, 19.589], [8.628, 5.694, 23.469], [10.378, 4.394, 23.098], [5.13, 1.81, 21.996], [5.13, 5.691, 23.465], [10.463, 5.626, 19.365], [8.614, 1.563, 19.903], [0.202, 10.196, 14.629], [8.501, 8.075, 18.133], [6.876, 9.643, 23.095], [6.881, 4.398, 23.096], [5.275, 1.542, 16.409], [6.841, 0.123, 19.314], [6.877, 8.171, 21.703], [1.456, 4.246, 19.724], [1.627, 1.808, 21.997], [1.698, 6.765, 19.769], [1.627, 8.499, 23.518], [8.626, 0.441, 23.472], [5.2, 7.863, 18.127], [10.285, 0.18, 19.371], [10.376, 9.645, 23.096], [3.379, 2.92, 21.712], [10.378, 2.92, 21.71], [8.625, 8.5, 23.515], [5.132, 3.251, 23.522], [10.041, 9.496, 17.618], [1.531, 9.486, 19.196], [5.038, 6.812, 19.844], [6.868, 3.739, 17.992], [5.125, 0.441, 23.468], [10.378, 8.17, 21.706], [3.378, 8.172, 21.706], [5.079, 4.291, 19.63], [8.628, 7.058, 21.991], [3.262, 5.302, 19.45], [8.548, 9.514, 19.622], [5.127, 7.059, 21.991], [3.379, 4.394, 23.098], [1.637, 1.416, 19.947], [1.629, 5.69, 23.466], [6.756, 9.177, 17.773], [6.884, 5.261, 19.435], [10.375, 6.976, 17.746], [10.454, 4.238, 17.569], [1.256, 8.51, 17.403], [1.668, 10.078, 16.028], [8.629, 3.251, 23.522], [8.718, 0.022, 14.928], [10.375, 5.642, 21.51], [5.19, 1.535, 19.674], [8.628, 1.808, 21.998], [3.109, 6.022, 14.969], [1.627, 3.248, 23.525], [3.37, 0.393, 21.511], [6.91, 6.641, 18.017], [3.378, 5.643, 21.512], [10.374, 0.392, 21.512], [3.289, -0.008, 19.472], [5.128, 8.499, 23.519], [6.875, 0.393, 21.512], [8.71, 2.814, 18.273], [7.486, 1.227, 17.704], [1.625, 0.44, 23.47], [6.88, 5.643, 21.508], [6.881, 2.921, 21.708], [3.376, 9.646, 23.096], [7.493, 1.57, 15.668], [3.222, 3.776, 18.034], [5.264, 6.935, 15.826], [3.166, 1.239, 17.889], [7.551, 9.049, 14.215], [3.115, 7.986, 10.432], [9.622, 5.559, 15.338], [5.55, 9.163, 14.268], [4.315, 7.222, 14.028], [4.781, 2.541, 14.743], [3.605, 0.108, 16.34], [1.581, 2.733, 18.425], [3.713, 6.256, 17.64], [8.328, 7.887, 15.943], [3.601, 3.47, 11.145], [0.413, 8.066, 15.312], [10.422, 9.712, 12.677], [3.484, 8.969, 17.501], [0.944, 1.409, 14.048]]}, "run_times": ["melt and quench of 2 cells with the learned potential PET-MAD, 64 runs (163 atoms): 2,089 to 5,390 s each on 4 vCPUs (AMD EPYC, Intel Xeon).", "r²SCAN relaxation, 128 runs (163 atoms): 116 to 1,160 s each on 16 vCPUs (AMD EPYC, Intel Xeon).", "HSE06 single point, 4 runs (163 atoms): 442 to 1,558 s each on 16 vCPUs (AMD EPYC, Intel Xeon)."]}